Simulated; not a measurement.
{"step": "TaCl4* → TaCl3* + Cl*", "face": "ε-TaN(10-11)", "about": "Part of a network of reactions for the thermal atomic layer deposition of TaN on itself. The slab was cut from the crystal at rev-vdW-DF2's lattice (a = 5.210, c = 2.913 Å), and is 9.2 Å thick, with its lowest 58% of atoms held and N outermost. In rev-vdW-DF2 it had the lowest surface energy of 12 endings with the film's own formula, of 4 low-index faces that aren't polar, each in its smallest cell. In rev-vdW-DF2's tests of this slab with Cl, CO and an adatom, a finer k-mesh than the energies' moved an energy of adsorption by up to 0.02 eV (0.7%), a wider cell (where the site was the same) by 0.006 eV (0.3%), and more held layers by 0.03 eV (1.1%), where the percentages are of those energies' mean size. Vibrations are taken on a rigid slab, so by the reduced mass the stretch of a bond to one of its N, other than H's, can be a quarter or more too low. The film is taken to be this form of the crystal, though it may grow in another, or be amorphous.", "method": "Plane-wave PAW DFT in our DFT code. rev-vdW-DF2 made the structures and vibrations, from starts that learned potentials proposed, and r²SCAN+rVV10, optB88-vdW and RPBE are single points on those structures. optB88-vdW is close kin to rev-vdW-DF2, so their agreement shows little, and RPBE has no dispersion, so it binds large fragments too weakly. A star marks what is adsorbed. Each fragment is alone in its cell on a clean face, where a film that grows is crowded and rough. Energies are electronic, with no zero-point energy unless they say so. The slab is Ta48N48, with its lowest 56 atoms held, in a cell of 1.12 nm² by 25 Å, with a dipole correction. Its k-mesh is 2×2 shifted for structures and 3×3 shifted for energies, which are extrapolated from a Gaussian smearing of 0.2 eV. Each energy had a search for lower electronic states. rev-vdW-DF2's also tested for a magnet, and the other methods have spin only where it found one. Wavenumbers are with the slab held still, so by the reduced mass the stretch of a bond to one of its atoms is too low, by up to about half where that atom is much the lighter. Reactants and products are each at their lowest found, and apart, from runs that aren't among those timed here. Atoms count as bonded within 1.22 times the sum of their covalent radii plus 0.1 Å, and hollows of different stacking aren't told apart.", "search": "The learned potential PET-MAD began 18 scans and 40 guesses with the bonds half made, and refined the lowest, which it also tried at 24 other places. Another learned potential climbed from 32 copies of the lowest tops. DFT tried 3 of the lowest paths, and a lower one may exist. Moves between sites and conformers are taken to be faster than the step. One calculator jumped between all these structures, which is the likely cause of any warning on its trajectory's energy.", "known_errors": ["Against 15 barriers of small molecules on Ru, Rh, Ir and NiAl, derived from measurements (three are those of functionals that match molecular beams, one of them RPBE), the mean absolute error was 0.41 eV (46% of the mean size) in rev-vdW-DF2, 0.50 (55%) in r²SCAN+rVV10, 0.35 (39%) in optB88-vdW and 0.16 (18%) in RPBE. On average rev-vdW-DF2 put the 7 from the gas 0.56 eV (77%) too low, the 5 splittings on the surface 0.29 eV (31%) too low and the 3 recombinations 0.28 eV (22%) too high. In rev-vdW-DF2, 29 differences between them of over 0.2 eV (0.87 on average) were 58% off, and 86% had the right sign. So rev-vdW-DF2 missed our pass mark (0.2 eV and 25%, with differences under 50% off and 85% right in sign). RPBE met it. Trends between faces are barely tested. No measured case had a halogen, a precursor or a large ligand, or was on Mo or a silicide.", "In all 26 whole reactions that were checked against tabulated enthalpies (of metal halides, carbonyls and RuO₄), all four methods put the way from the gaseous precursor to the film too far uphill, by a mean 1.6 to 1.9 eV a molecule (47% to 57% of the mean size). Their spread doesn't show this error, and how it's shared among the steps is unknown.", "A random 162 steps were searched again on PET-MAD alone, about three times as hard and from another seed. In rev-vdW-DF2 its top was over 0.1 eV lower (about 14% of a typical barrier) in 24, and that much higher in 11. Only 10 of the lower ones were converged saddles that lead to the products, and those were at most 0.5 eV lower.", "As a test of the program alone, VASP made r²SCAN+rVV10 single points on the same structures for 1099 steps of smaller fragments without spin. Its barriers differed from our DFT code's by a mean 0.004 eV (0.6% of their mean size), and by at most 0.03."], "outcome": "The top is a saddle that was converged on DFT's forces, with a negative curvature along its mode. DFT relaxations from its two sides gave the structures before and after it. Those could stop at 0.05 eV/Å, so either may be a shelf and no true minimum.", "top_above_the_reactants_eV": {"rev-vdW-DF2": 0.19, "r²SCAN+rVV10": 0.22, "optB88-vdW": 0.19, "RPBE": 0.17, "range": "0.05 eV, 26% of their mean size (0.03 eV without RPBE)"}, "reaction_energy_eV": {"rev-vdW-DF2": -0.67, "r²SCAN+rVV10": -0.73, "optB88-vdW": -0.72, "RPBE": -0.79, "range": "0.12 eV, 16% of their mean size (0.06 eV without RPBE)", "signs": "agree"}, "rates": {"about": "By transition-state theory, at kT/h over the highest in free energy of the top and the two sides, with no tunnelling, diffusion or count of equivalent paths. Where two fragments meet, a constant is per site, and is to be multiplied by both coverages. The adsorbate's atoms vibrate harmonically on a rigid slab, with imaginary modes and those under 50 cm⁻¹ raised to that, which understates the entropy of what is loosely bound.", "°C": [200, 300, 400], "forward": {"rev-vdW-DF2_zero_point_change_to_the_top_eV": -0.01, "rev-vdW-DF2_prefactor_over_the_top_at_300_°C_per_s": "4.2e+12", "log10_rate_constant_per_s": {"rev-vdW-DF2": [10.7, 11.0, 11.3], "r²SCAN+rVV10": [10.4, 10.8, 11.1], "optB88-vdW": [10.7, 11.1, 11.3], "RPBE": [10.9, 11.2, 11.4], "range": [0.5, 0.4, 0.3], "range_without_RPBE": [0.3, 0.3, 0.2]}}, "backward": {"rev-vdW-DF2_zero_point_change_to_the_top_eV": 0.0, "rev-vdW-DF2_prefactor_over_the_top_at_300_°C_per_s": "1.3e+12", "log10_rate_constant_per_s": {"rev-vdW-DF2": [3.0, 4.6, 5.7], "r²SCAN+rVV10": [2.0, 3.8, 5.0], "optB88-vdW": [2.5, 4.2, 5.4], "RPBE": [2.0, 3.8, 5.0], "range": [1.0, 0.8, 0.7], "range_without_RPBE": [1.0, 0.8, 0.7]}}}, "in_rev-vdW-DF2": {"apart": {"TaCl4*": "Ta to 2 N and 4 Ta; Cl to 1 Ta (×2); Cl to 2 Ta", "TaCl3*": "Ta to 1 N and 3 Ta; Cl to 1 Ta (×2)", "Cl*": "Cl to 2 Ta"}, "along_the_path": {"before": {"eV_against_the_top_on_the_structures_mesh": -0.02, "parting_Ta1–Cl3_Å": 2.88, "bonded": "Ta to 2 N and 4 Ta; Cl to 2 Ta; Cl to 1 Ta (×2)"}, "top": {"eV_against_the_top_on_the_structures_mesh": 0.0, "parting_Ta1–Cl3_Å": 3.22, "bonded": "Ta to 2 N and 4 Ta; Cl to 2 Ta; Cl to 1 Ta (×2)"}, "after": {"eV_against_the_top_on_the_structures_mesh": -0.39, "parting_Ta1–Cl3_Å": 4.17, "bonded": "Ta to 2 N and 4 Ta; Cl to 2 Ta; Cl to 1 Ta (×2)"}}, "at_the_top": {"bonds_to_the_slab_Å": {"Ta1–N(s)": [2.01, 2.23], "Ta1–Ta(s)": [2.97, 3.02, 3.02, 3.63], "Cl3–Ta(s)": [2.49, 2.88], "Cl4–Ta(s)": [2.68], "Cl5–Ta(s)": [2.52]}, "own_bonds_Å": {"Ta1–Cl2": 2.33, "Ta1–Cl4": 2.5, "Ta1–Cl5": 2.47}, "bader_charge_e": -0.6, "bader_charges_e": {"Ta1": 1.83, "Cl2": -0.57, "Cl3": -0.64, "Cl4": -0.61, "Cl5": -0.6}, "work_function_eV": {"clean": 4.28, "with_it": 5.02}, "d_band_centre_of_the_bonded_atoms_when_clean_eV": 0.92, "largest_move_of_a_slab_atom_Å": 0.15, "wavenumbers_cm-1": "38i 51 54 87 102 115 120 128 152 178 212 245 259 289 346", "structure_Å": "Ta1 0.00 0.00 1.18; Cl2 -0.72 -0.82 3.24; Cl3 -2.92 1.35 1.20; Cl4 0.36 2.39 1.81; Cl5 2.32 -0.39 1.92; Ta(s) -1.72 0.46 -1.26; Ta(s) 0.24 -2.19 -0.89; Ta(s) 0.26 3.05 -0.78; N(s) 0.34 0.98 -0.80; Ta(s) 2.44 0.36 -0.48; N(s) -1.28 -1.15 0.14; Ta(s) -2.97 3.14 -0.52"}}, "run_times": ["a search for a fragment's poses with the learned potential PET-MAD (101 atoms): 540 s on 16 vCPUs (AMD EPYC).", "a search for a step's saddles with the learned potential PET-MAD (101 atoms): 956 s on 16 vCPUs (Intel Xeon).", "rev-vdW-DF2 search for a saddle and its ends in our DFT code, with the learned potential PET-MAD choosing the steps (101 atoms): 1,012 s on 16 vCPUs (AMD EPYC).", "rev-vdW-DF2 relaxation of a slab in our DFT code (96 atoms): 72 s on 16 vCPUs (AMD EPYC).", "rev-vdW-DF2 single point on a slab in our DFT code, with a search for lower electronic states, 3 runs (96 to 101 atoms): 51 to 1,028 s each on 16 vCPUs (AMD EPYC, Intel Xeon).", "r²SCAN+rVV10 single point on a slab in our DFT code, with a search for lower electronic states, 2 runs (96 to 101 atoms): 363 to 514 s each on 16 vCPUs (AMD EPYC, Intel Xeon).", "optB88-vdW single point on a slab in our DFT code, with a search for lower electronic states, 2 runs (96 to 101 atoms): 78 to 139 s each on 16 vCPUs (AMD EPYC).", "RPBE single point on a slab in our DFT code, with a search for lower electronic states, 2 runs (96 to 101 atoms): 88 to 153 s each on 16 vCPUs (Intel Xeon).", "searches for saddles and their ends with a learned potential, and not DFT (101 atoms): 33 s on one shared H100.", "rev-vdW-DF2 force constants of an adsorbate by finite differences in our DFT code (101 atoms): 668 s on 16 vCPUs (AMD EPYC)."]}